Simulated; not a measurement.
{"formula": "La2MgIrO6", "space_group": "R-3", "property": "Bader charges", "method": {"name": "r²SCAN, with Bader's analysis of the density", "program": "our DFT code", "known_error": "In our tests on over 100 crystals, our DFT code's and VASP's mean charges of an element differed by 0.01 e in the median, and by about 0.3 e at most, in perchlorates, where our DFT code's match a calculation with all the electrons."}, "notes": ["A Bader charge is not an oxidation state: in a salt it's usually smaller, and in an alloy it also counts how the atoms share the space.", "Our own script averages the atoms' charges, and gives any maximum of the density on a bond between two like atoms of a non-metal or metalloid to those atoms.", "Electrons between the atoms, as in an electride, count as an atom's unless the density has a maximum there.", "The values leave out spin–orbit coupling.", "The remaining notes are on the crystal's structure and ground state.", "Without a U, r²SCAN can turn an insulating oxide or halide with moments into a metal.", "The magnetic orders were compared without spin–orbit coupling, which is strong on Ir, and can change which is lowest.", "r²SCAN can give a metal moments that are too large, or that the real one lacks, and can choose the wrong order."], "caution": "The crystal's structure or ground state is in some doubt; see the notes after the results.", "structure": {"cell": {"a": 5.669, "c": 13.288}, "sites": [["La", "6c", 0, 0, 0.2511], ["Mg", "3a", 0, 0, 0], ["Ir", "3b", 0, 0, 0.5], ["O", "18f", 0.0019, 0.4247, 0.2489]], "relaxed_in": "r²SCAN", "starting_structure": "a calculated one from the Alexandria database"}, "values": {"mean_charges_e": {"La": 2.14, "Mg": 1.76, "Ir": 1.71, "O": -1.29}, "mean_basin_volumes_Å3": {"La": 17.6, "Mg": 4.3, "Ir": 11.7, "O": 12.0}}, "ground_state": {"method": "r²SCAN", "program": "our DFT code", "energy_above_hull_meV_per_atom": 7, "magnetic_order": "ferromagnetic", "kind_of_order_is_decided_in_this_method": false}, "notes_on_the_results": {"notes": ["The remaining notes are on the crystal's structure and ground state.", "The crystal lies 7 meV per atom above another structure of this formula, one from the Materials Project in space group P2_1/c.", "The magnetic order is undecided, since the lowest states are too close to rank with confidence.", "A distortion to a lower symmetry strains the crystal by up to 1.0% and shifts atoms by up to 0.05 Å, which is averaged out in the structure that is given."]}, "run_times": {"this_property": ["Our DFT code, r²SCAN single point with Bader charges (10 atoms, 9×9×9 k-mesh, spin-polarised): 68 s on 16 vCPUs (AMD EPYC)."]}}